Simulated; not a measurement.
{"formula": "LaGa2Al2", "space_group": "I4/mmm", "property": "phonon-limited electrical resistivity", "method": {"name": "Harmonic phonons and their coupling to the electrons by linear response in r²SCAN, without spin–orbit coupling, and then the Boltzmann equation, whose result our own script scales to the converged plasma energy", "program": "dft", "known_error": "In our tests it gave 0.35 to 1.6 times the measured resistivities of 37 compounds, and typically 0.85 times."}, "notes": ["The mesh of phonons stands for a supercell 12 Å wide. The electrons' smearing of 0.4 eV, with which the phonons were calculated, can hide a weak charge-density wave. For the sums over the Fermi surface, the phonons and their coupling were interpolated onto a much denser mesh.", "The resistivity that is given without an axis is the inverse of the conductivity's mean over directions, the mean free path is a mean too, and the plasma energy a root mean square.", "In our tests on 20 superconductors, λ in r²SCAN was typically 1.5 times the value inferred from experiment."], "caution": "Some of these results are doubtful; see the notes after them.", "values": {"resistivity_300K_microohm_cm": 21, "resistivity_by_axis_300K_microohm_cm": {"a": 25, "c": 16}, "resistivity_rise_300K_percent_per_K": 0.36, "resistivity_77K_microohm_cm": 3.4, "resistivity_of_8nm_wire_along_best_of_three_axes_300K_microohm_cm": 28, "current_weighted_mean_free_path_300K_nm": 6.7, "drude_lifetime_300K_fs": 8.5, "electronic_thermal_conductivity_by_wiedemann_franz_300K_W_per_m_K": 35, "plasma_energy_eV": 5.3, "plasma_energy_by_axis_eV": {"a": 4.9, "c": 6.0}, "root_mean_square_fermi_speed_1e6_m_per_s": 0.71, "states_of_both_spins_at_fermi_level_per_eV_per_atom": 0.43, "electron_phonon_coupling_lambda": 0.5, "transport_electron_phonon_coupling": 0.5, "phonon_energy_below_which_half_of_the_transport_coupling_lies_meV": 13, "phonon_energy_below_which_half_of_the_resistivity_at_77K_lies_meV": 12}, "structure": {"cell": {"a": 4.265, "c": 11.145}, "sites": [["La", "2a", 0, 0, 0], ["Ga", "4e", 0, 0, 0.386], ["Al", "4d", 0, 0.5, 0.25]], "relaxed_in": "r²SCAN", "starting_structure": "a calculated one from the Materials Project"}, "ground_state": {"method": "r²SCAN", "program": "dft", "energy_above_hull_meV_per_atom": 0, "magnetic_order": "none"}, "notes_on_the_results": {"notes": ["In μΩ cm, the resistivity is 1207 times the transport coupling, λ_tr, over the square of the plasma energy in eV, times 0.96 for how fully 300 K excites the phonons, and times 1.00 for the rest: the current favours the states that scatter least, and the bands change within kT of the Fermi level. The rise with temperature and the value at 77 K are by Ziman's formula, which at 77 K lay 10 to 80% above the full Boltzmann equation in our tests.", "The wire is a square one along c, the best of three directions at right angles, whose walls scatter every electron diffusely. Wires in other directions may differ: in our two tests on cubic metals, they gave up to 7% more in NiAl, and about twice as much in ReO₃.", "The mean free path isn't scaled to the converged plasma energy, and its convergence with the mesh for the Fermi surface wasn't checked. With an eighth of the points on the mesh for the Fermi surface, the resistivity comes out within 1%, and the wire's differs by under 1%. The full mesh's density of states is within 3% of the converged one. The phonons' own mesh wasn't refined. At q = (0.5, 0, 0.5) in the reciprocal axes of the cell that is given, where a distortion would double the primitive cell, the phonons are merely interpolated, so an instability there could be missed."]}, "run_times": {"this_property": ["r²SCAN single point, 2 runs (5 atoms): 4 s (100 k-points) and 8 s (864 k-points) on 4 vCPUs (AMD EPYC).", "r²SCAN relaxation (5 atoms, 400 k-points, 2 steps): 7 s on 4 vCPUs (AMD EPYC).", "r²SCAN DFPT electron–phonon coupling with its ground state, Boltzmann resistivity and Eliashberg equations (5 atoms, 432 k-points, 16-point q-mesh, 8,192-point fine k- and q-mesh): 36 min on 16 vCPUs (AMD EPYC).", "Together these used 9.7 vCPU-hours."]}}